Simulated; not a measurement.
{"material": "YGa on Ge(110)", "family": "metallic compounds on silicon and germanium", "design": {"semiconductor": "Ge", "face": "(110)", "contact": "YGa"}, "name": "YGa on Ge(110)", "semiconductor": "Ge", "semiconductor_face": "(110)", "contact": "YGa", "contact_structure": "relaxed from COD 2310244", "contact_space_group": "Cmcm", "spin": "none, so any magnetic order is left out", "terminating_element": null, "segregated_element": null, "method": "Periodic cells of alternating semiconductor and contact, each with two interfaces and its own orientation of the contact, which takes the strain. The learned potential PET-MAD chose each cell's endings and arrangement. Our DFT code then relaxed all but the semiconductor's middle in r²SCAN (PAW, 480 eV). A barrier joins r²SCAN's Fermi level to the bulk's HSE06 band edges through the electrostatic potential in that middle, with spin–orbit coupling in the valence edge. It and the interface energy are means of the cell's two interfaces. The interface energy is against the bulk semiconductor and the strained contact, whose strain energy is the learned potential's, at the chemical potentials given, which are in the middle of any range that is left free, and against the pure element for any added atoms. That with no reservoir has each cell at the potentials that favour it least, of those that the two crystals allow. A relaxation has settled once its forces are under 0.12 eV/Å and the next step promises under 0.03 eV, or once they are under 0.35 eV/Å and two steps have gained under 0.03 eV.", "check_against_measurements": {"summary": "This method failed its comparison with measurements on such contacts. Against published barriers of 12 compound contacts on Si and Ge, half of them sputtered nitrides and most with one reading, it was 0.30 eV off (root mean square). The difference between two contacts was 0.36 eV off, which is worse than the 0.26 eV of predicting none, and had the right sign in only 7 of 18 pairs that differ by 0.2 eV or more. Three of the nitrides, including the worst miss, had an amorphous layer at the interface, which the calculation lacks, but it fails without them too. SiGe and interface energies are unchecked. So these values are this method's, and aren't known to be a real contact's.", "properties": {}}, "known_limit": "In the comparison with measurements, six of the seven contacts on Ge whose electron barriers were calculated under 0.35 eV measure 0.49 to 0.60 eV. So a low calculated electron barrier on Ge, or a high one for holes, is probably not a real contact's.", "notes": ["every interface is clean and at 0 K; the search lets the outer 3 to 4 Å of each crystal mix, which for a reactive metal can take up most or all of the contact, as that may be only 11 Å thick", "the search is short and can miss the lowest arrangement, and the barriers have no image lowering or band bending", "the k-mesh is shifted to leave out the zone's centre, so states at a band's very edge aren't sampled; a negative barrier means that the Fermi level lies in the band, and its size is rough", "VASP supplied the band edges' small steps from the k-mesh to the true extrema, and the spin–orbit shift"], "caution": "Some of these results are doubtful; see the notes after them.", "electron_barrier_eV": 0.55, "hole_barrier_eV": 0.11, "hse06_band_gap_eV": 0.65, "interface_energy_J_per_m2": -0.89, "interface_energy_with_no_reservoir_J_per_m2": 0.07, "values_are": "means over the cells", "cells_without_a_result": 0, "barrier_standard_error_eV": 0.14, "barrier_standard_error_is": "from these cells' scatter", "chemical_potentials_against_the_elements_eV": {"Ge": 0.0, "Y": -0.78, "Ga": -0.78}, "cells": [{"contact_face": "(110)", "contact_strains_percent": [-1.3, -2.8], "area_angstrom2": 45.6, "formula": "Ga12Ge51Y20", "electron_barrier_eV": 0.4, "hole_barrier_eV": 0.25, "interface_energy_J_per_m2": -0.92, "rough_electron_barriers_at_the_semiconductors_upper_and_lower_faces_from_the_field_in_its_middle_eV": [0.5, 0.3], "depth_of_the_deepest_atom_whose_bonding_differs_from_the_bulks_angstrom": 3.8, "k_mesh": [4, 4, 1], "largest_force_eV_per_angstrom": 0.081, "relaxation_settled": true, "thickest_mixed_layer_angstrom": 2.0, "contact_atoms": 32, "contact_atoms_over_3.6_angstrom_from_the_semiconductors": 20, "structure_from_the_learned_potential": {"lattice_angstrom": [[4.013, 5.676, 0.0], [-4.013, 5.676, 0.0], [-0.007, -2.235, 41.845]], "species": ["Ga", "Ga", "Ga", "Ga", "Y", "Y", "Y", "Y", "Ge", "Ge", "Ge", "Ge", "Y", "Y", "Ge", "Ge", "Ge", "Ge", "Ge", "Ge", "Ge", "Ge", "Ge", "Ge", "Ge", "Ge", "Ge", "Ge", "Ge", "Ge", "Ge", "Ge", "Ge", "Ge", "Ge", "Ge", "Ge", "Ge", "Ge", "Ge", "Ge", "Ge", "Ge", "Ge", "Ge", "Ge", "Ge", "Ge", "Ge", "Ge", "Ge", "Ge", "Ge", "Ge", "Ge", "Ge", "Ge", "Y", "Y", "Ge", "Ge", "Ge", "Ge", "Y", "Y", "Y", "Y", "Ga", "Ga", "Ga", "Ga", "Y", "Y", "Y", "Y", "Ga", "Ga", "Ga", "Ga", "Y", "Y", "Y", "Y"], "cartesian_positions_angstrom": [[0.004, 7.051, -16.666], [0.004, 1.377, -16.664], [-1.991, 5.569, -16.034], [2.0, 5.57, -16.033], [-2.013, 2.795, -14.914], [-1.995, 8.47, -14.914], [0.003, 5.702, -13.708], [0.004, -0.0, -13.81], [0.002, 2.99, -12.739], [0.001, 8.684, -12.651], [-2.071, 7.115, -12.096], [2.079, 7.114, -12.1], [-2.022, 4.183, -10.745], [2.023, 4.183, -10.743], [-2.384, 6.868, -9.63], [2.375, 6.872, -9.634], [-0.002, 6.064, -9.898], [0.002, -1.213, -8.316], [0.001, 4.293, -8.022], [1.97, 8.597, -7.933], [-1.967, 8.596, -7.934], [-2.007, 7.095, -6.02], [2.007, 7.095, -6.02], [-4.013, 5.676, -6.02], [0.0, 5.676, -6.02], [0.0, 9.932, -4.013], [0.0, 4.257, -4.013], [-2.007, 8.514, -4.013], [-2.007, 2.838, -4.013], [-2.007, 7.095, -2.007], [2.007, 7.095, -2.007], [-4.013, 5.676, -2.007], [0.0, 5.676, -2.007], [0.0, 9.932, 0.0], [0.0, 4.257, 0.0], [-2.007, 8.514, 0.0], [-2.007, 2.838, 0.0], [-2.007, 7.095, 2.007], [2.007, 7.095, 2.007], [-4.013, 5.676, 2.007], [0.0, 5.676, 2.007], [0.0, 9.932, 4.013], [0.0, 4.257, 4.013], [-2.007, 8.514, 4.013], [-2.007, 2.838, 4.013], [-2.007, 7.095, 6.02], [2.007, 7.095, 6.02], [-4.013, 5.676, 6.02], [0.0, 5.676, 6.02], [2.005, 2.819, 8.048], [2.005, 8.495, 8.048], [-0.002, 9.954, 8.067], [-0.002, 4.278, 8.067], [2.005, 7.165, 10.148], [-2.008, 7.165, 10.148], [-0.002, -0.021, 10.241], [-0.002, 5.654, 10.241], [-0.004, 3.032, 11.744], [-0.004, 8.708, 11.744], [-0.004, 0.184, 12.99], [-0.004, 5.86, 12.99], [2.002, 4.299, 13.606], [-2.012, 4.299, 13.606], [2.002, 7.238, 14.718], [-2.011, 7.238, 14.718], [-0.007, 4.482, 15.866], [-0.007, 10.158, 15.866], [-0.003, 1.71, 16.988], [-0.003, 7.385, 16.988], [-2.01, 5.896, 17.606], [2.002, 5.896, 17.606], [2.003, 3.098, 18.808], [-2.01, 3.098, 18.808], [-0.005, 0.379, 19.906], [-0.005, 6.055, 19.908], [-0.003, 8.938, 21.092], [-0.003, 3.263, 21.094], [2.004, 7.456, 21.701], [-2.01, 7.456, 21.701], [2.007, 4.664, 22.895], [-2.012, 4.664, 22.895], [-0.004, 1.945, 23.995], [-0.004, 7.62, 23.996]]}, "structure_relaxed_in_r2scan": {"lattice_angstrom": [[4.013, 5.676, 0.0], [-4.013, 5.676, 0.0], [-0.008, -2.272, 41.834]], "species": ["Ga", "Ga", "Ga", "Ga", "Y", "Y", "Y", "Y", "Ge", "Ge", "Ge", "Ge", "Y", "Y", "Ge", "Ge", "Ge", "Ge", "Ge", "Ge", "Ge", "Ge", "Ge", "Ge", "Ge", "Ge", "Ge", "Ge", "Ge", "Ge", "Ge", "Ge", "Ge", "Ge", "Ge", "Ge", "Ge", "Ge", "Ge", "Ge", "Ge", "Ge", "Ge", "Ge", "Ge", "Ge", "Ge", "Ge", "Ge", "Ge", "Ge", "Ge", "Ge", "Ge", "Ge", "Ge", "Ge", "Y", "Y", "Ge", "Ge", "Ge", "Ge", "Y", "Y", "Y", "Y", "Ga", "Ga", "Ga", "Ga", "Y", "Y", "Y", "Y", "Ga", "Ga", "Ga", "Ga", "Y", "Y", "Y", "Y"], "cartesian_positions_angstrom": [[0.002, 7.054, -16.64], [0.002, 1.379, -16.641], [-1.989, 5.589, -15.999], [1.994, 5.589, -15.999], [-2.015, 2.792, -14.825], [-1.994, 8.468, -14.825], [0.002, 5.703, -13.625], [0.002, 0.002, -13.763], [0.002, 3.017, -12.699], [0.002, 8.719, -12.636], [-2.085, 7.119, -12.049], [2.09, 7.119, -12.049], [-2.019, 4.167, -10.693], [2.023, 4.167, -10.692], [-2.342, 6.857, -9.586], [2.34, 6.858, -9.586], [-0.0, 6.045, -9.898], [-0.0, -1.171, -8.279], [0.0, 4.283, -8.018], [1.943, 8.626, -7.896], [-1.942, 8.625, -7.895], [-2.007, 7.095, -6.02], [2.007, 7.095, -6.02], [-4.013, 5.676, -6.02], [0.0, 5.676, -6.02], [0.0, 9.932, -4.013], [0.0, 4.257, -4.013], [-2.007, 8.514, -4.013], [-2.007, 2.838, -4.013], [-2.007, 7.095, -2.007], [2.007, 7.095, -2.007], [-4.013, 5.676, -2.007], [0.0, 5.676, -2.007], [0.0, 9.932, 0.0], [0.0, 4.257, 0.0], [-2.007, 8.514, 0.0], [-2.007, 2.838, 0.0], [-2.007, 7.095, 2.007], [2.007, 7.095, 2.007], [-4.013, 5.676, 2.007], [0.0, 5.676, 2.007], [0.0, 9.932, 4.013], [0.0, 4.257, 4.013], [-2.007, 8.514, 4.013], [-2.007, 2.838, 4.013], [-2.007, 7.095, 6.02], [2.007, 7.095, 6.02], [-4.013, 5.676, 6.02], [0.0, 5.676, 6.02], [2.004, 2.822, 8.036], [2.004, 8.498, 8.036], [-0.002, 9.952, 8.057], [-0.002, 4.277, 8.057], [2.002, 7.156, 10.103], [-2.011, 7.156, 10.103], [-0.004, -0.023, 10.238], [-0.004, 5.652, 10.238], [-0.005, 2.968, 11.682], [-0.005, 8.645, 11.681], [-0.006, 0.182, 13.052], [-0.006, 5.856, 13.05], [2.001, 4.252, 13.544], [-2.012, 4.252, 13.544], [2.0, 7.23, 14.711], [-2.011, 7.23, 14.711], [-0.005, 4.471, 15.795], [-0.005, 10.147, 15.796], [-0.006, 1.698, 17.004], [-0.006, 7.372, 17.004], [-2.013, 5.895, 17.596], [2.001, 5.895, 17.596], [2.0, 3.093, 18.837], [-2.012, 3.093, 18.837], [-0.006, 0.36, 19.872], [-0.006, 6.038, 19.871], [-0.006, 8.92, 21.105], [-0.006, 3.246, 21.106], [2.0, 7.442, 21.704], [-2.012, 7.442, 21.704], [1.999, 4.645, 22.936], [-2.011, 4.645, 22.936], [-0.006, 1.911, 23.974], [-0.006, 7.595, 23.978]]}}, {"contact_face": "(010)", "contact_strains_percent": [2.8, -5.9], "area_angstrom2": 68.3, "formula": "Ga16Ge77Y25", "electron_barrier_eV": 0.69, "hole_barrier_eV": -0.03, "interface_energy_J_per_m2": -0.86, "rough_electron_barriers_at_the_semiconductors_upper_and_lower_faces_from_the_field_in_its_middle_eV": [0.42, 0.95], "depth_of_the_deepest_atom_whose_bonding_differs_from_the_bulks_angstrom": 4.0, "k_mesh": [6, 2, 1], "largest_force_eV_per_angstrom": 0.095, "relaxation_settled": true, "thickest_mixed_layer_angstrom": 4.2, "contact_atoms": 41, "contact_atoms_over_3.6_angstrom_from_the_semiconductors": 18, "structure_from_the_learned_potential": {"lattice_angstrom": [[0.0, 5.676, 0.0], [-12.04, 0.0, 0.0], [-4.867, -0.704, 39.831]], "species": ["Ga", "Ga", "Ga", "Ga", "Y", "Y", "Y", "Y", "Ge", "Ge", "Ge", "Ge", "Ge", "Ge", "Ge", "Y", "Y", "Y", "Y", "Ge", "Ge", "Ge", "Ge", "Ge", "Ge", "Ge", "Ge", "Ge", "Ge", "Ge", "Ge", "Ge", "Ge", "Ge", "Ge", "Ge", "Ge", "Ge", "Ge", "Ge", "Ge", "Ge", "Ge", "Ge", "Ge", "Ge", "Ge", "Ge", "Ge", "Ge", "Ge", "Ge", "Ge", "Ge", "Ge", "Ge", "Ge", "Ge", "Ge", "Ge", "Ge", "Ge", "Ge", "Ge", "Ge", "Ge", "Ge", "Ge", "Ge", "Ge", "Ge", "Ge", "Ge", "Ge", "Ge", "Ge", "Ge", "Ge", "Ge", "Ge", "Y", "Ge", "Ge", "Ge", "Y", "Y", "Ge", "Ge", "Ge", "Ge", "Y", "Y", "Ge", "Ge", "Y", "Y", "Y", "Y", "Ga", "Ga", "Ga", "Ga", "Ga", "Ga", "Ga", "Ga", "Y", "Y", "Y", "Y", "Y", "Y", "Y", "Y", "Ga", "Ga", "Ga", "Ga"], "cartesian_positions_angstrom": [[-2.52, 4.98, -17.07], [-11.541, 2.116, -17.077], [-8.538, 4.945, -16.974], [-5.533, 2.164, -16.973], [-2.53, 2.162, -15.798], [-11.531, 4.935, -15.801], [-5.521, 4.999, -15.752], [-8.541, 2.102, -15.759], [-2.491, 4.985, -14.657], [-11.571, 2.119, -14.662], [-5.643, 2.124, -14.526], [-8.415, 4.984, -14.525], [-4.12, 3.78, -13.138], [-9.932, 3.327, -13.154], [-1.006, 0.713, -13.168], [-3.905, 0.976, -12.468], [-10.154, 0.454, -12.467], [-1.007, 3.552, -12.298], [-7.032, 3.545, -12.239], [-6.004, 1.453, -10.241], [-8.044, 5.646, -10.243], [-1.965, 1.506, -10.128], [-0.035, 5.597, -10.125], [-10.074, 1.566, -9.982], [-3.964, 5.539, -9.981], [-6.045, 2.781, -8.109], [-8.01, 4.323, -8.111], [-1.991, 2.808, -8.04], [-0.011, 4.291, -8.041], [-10.025, 2.9, -7.975], [-4.02, 4.195, -7.978], [-2.007, 1.419, -6.02], [-10.033, 1.419, -6.02], [-6.02, 1.419, -6.02], [0.0, 0.0, -6.02], [-8.027, 0.0, -6.02], [-4.013, 0.0, -6.02], [0.0, 4.257, -4.013], [-8.027, 4.257, -4.013], [-4.013, 4.257, -4.013], [-10.033, 2.838, -4.013], [-6.02, 2.838, -4.013], [-2.007, 2.838, -4.013], [-10.033, 1.419, -2.007], [-6.02, 1.419, -2.007], [-2.007, 1.419, -2.007], [-8.027, 0.0, -2.007], [-4.013, 0.0, -2.007], [0.0, 0.0, -2.007], [-8.027, 4.257, 0.0], [-4.013, 4.257, 0.0], [0.0, 4.257, 0.0], [-6.02, 2.838, 0.0], [-2.007, 2.838, 0.0], [-10.033, 2.838, 0.0], [-6.02, 1.419, 2.007], [-2.007, 1.419, 2.007], [-10.033, 1.419, 2.007], [-4.013, 0.0, 2.007], [0.0, 0.0, 2.007], [-8.027, 0.0, 2.007], [-4.013, 4.257, 4.013], [0.0, 4.257, 4.013], [-8.027, 4.257, 4.013], [-2.007, 2.838, 4.013], [-10.033, 2.838, 4.013], [-6.02, 2.838, 4.013], [-2.007, 1.419, 6.02], [-10.033, 1.419, 6.02], [-6.02, 1.419, 6.02], [0.0, 0.0, 6.02], [-8.027, 0.0, 6.02], [-4.013, 0.0, 6.02], [-4.168, 4.174, 7.977], [-7.926, 4.129, 7.888], [-0.03, 4.192, 8.019], [-10.002, 2.821, 8.027], [-6.033, 2.582, 8.198], [-2.05, 2.763, 8.236], [-7.745, -0.536, 10.114], [-2.488, 0.212, 9.614], [-5.264, 5.305, 10.326], [-9.503, 1.312, 9.984], [-11.621, 5.535, 10.13], [-0.442, 2.582, 11.305], [-6.654, 2.406, 11.208], [-3.706, 1.53, 11.946], [-6.507, 5.227, 12.651], [-9.654, 2.257, 12.298], [-0.842, 5.277, 12.33], [-9.698, 5.035, 12.412], [-3.722, 4.322, 12.709], [-1.712, 1.578, 13.757], [-7.692, 1.394, 13.81], [-4.552, 1.335, 14.937], [-7.357, 4.182, 15.172], [-10.507, 1.503, 15.101], [-1.213, 4.306, 15.14], [-4.278, 4.208, 15.834], [-10.324, 4.33, 15.882], [-1.376, 1.412, 16.205], [-7.406, 1.353, 16.268], [0.17, 2.916, 17.533], [-8.954, 5.662, 17.593], [-5.807, 2.846, 17.497], [-2.911, 5.638, 17.529], [0.164, 5.713, 18.322], [-8.931, 2.856, 18.319], [-5.822, 5.641, 18.303], [-2.903, 2.824, 18.318], [0.137, 2.851, 20.645], [-8.906, 5.702, 20.654], [-5.886, 2.828, 20.612], [-2.847, 5.656, 20.642], [0.143, 5.687, 21.46], [-8.9, 2.851, 21.417], [-5.87, 5.669, 21.392], [-2.844, 2.83, 21.412]]}, "structure_relaxed_in_r2scan": {"lattice_angstrom": [[0.0, 5.676, 0.0], [-12.04, 0.0, 0.0], [-4.864, -0.712, 39.828]], "species": ["Ga", "Ga", "Ga", "Ga", "Y", "Y", "Y", "Y", "Ge", "Ge", "Ge", "Ge", "Ge", "Ge", "Ge", "Y", "Y", "Y", "Y", "Ge", "Ge", "Ge", "Ge", "Ge", "Ge", "Ge", "Ge", "Ge", "Ge", "Ge", "Ge", "Ge", "Ge", "Ge", "Ge", "Ge", "Ge", "Ge", "Ge", "Ge", "Ge", "Ge", "Ge", "Ge", "Ge", "Ge", "Ge", "Ge", "Ge", "Ge", "Ge", "Ge", "Ge", "Ge", "Ge", "Ge", "Ge", "Ge", "Ge", "Ge", "Ge", "Ge", "Ge", "Ge", "Ge", "Ge", "Ge", "Ge", "Ge", "Ge", "Ge", "Ge", "Ge", "Ge", "Ge", "Ge", "Ge", "Ge", "Ge", "Ge", "Y", "Ge", "Ge", "Ge", "Y", "Y", "Ge", "Ge", "Ge", "Ge", "Y", "Y", "Ge", "Ge", "Y", "Y", "Y", "Y", "Ga", "Ga", "Ga", "Ga", "Ga", "Ga", "Ga", "Ga", "Y", "Y", "Y", "Y", "Y", "Y", "Y", "Y", "Ga", "Ga", "Ga", "Ga"], "cartesian_positions_angstrom": [[-2.5, 4.97, -17.092], [-11.551, 2.116, -17.096], [-8.534, 4.948, -16.988], [-5.538, 2.15, -16.978], [-2.526, 2.167, -15.77], [-11.54, 4.933, -15.773], [-5.515, 4.979, -15.753], [-8.555, 2.12, -15.758], [-2.492, 4.995, -14.681], [-11.585, 2.114, -14.687], [-5.62, 2.107, -14.535], [-8.445, 4.997, -14.538], [-4.101, 3.764, -13.174], [-9.961, 3.332, -13.19], [-1.006, 0.709, -13.235], [-3.925, 0.968, -12.454], [-10.135, 0.454, -12.455], [-1.01, 3.55, -12.224], [-7.036, 3.544, -12.279], [-6.019, 1.469, -10.233], [-8.035, 5.624, -10.234], [-1.968, 1.52, -10.114], [-0.042, 5.576, -10.116], [-10.099, 1.547, -9.97], [-3.947, 5.551, -9.969], [-6.04, 2.785, -8.101], [-8.01, 4.31, -8.1], [-1.995, 2.814, -8.027], [-0.014, 4.282, -8.028], [-10.028, 2.897, -7.977], [-4.021, 4.198, -7.977], [-2.007, 1.419, -6.02], [-10.033, 1.419, -6.02], [-6.02, 1.419, -6.02], [0.0, 0.0, -6.02], [-8.027, 0.0, -6.02], [-4.013, 0.0, -6.02], [0.0, 4.257, -4.013], [-8.027, 4.257, -4.013], [-4.013, 4.257, -4.013], [-10.033, 2.838, -4.013], [-6.02, 2.838, -4.013], [-2.007, 2.838, -4.013], [-10.033, 1.419, -2.007], [-6.02, 1.419, -2.007], [-2.007, 1.419, -2.007], [-8.027, 0.0, -2.007], [-4.013, 0.0, -2.007], [0.0, 0.0, -2.007], [-8.027, 4.257, 0.0], [-4.013, 4.257, 0.0], [0.0, 4.257, 0.0], [-6.02, 2.838, 0.0], [-2.007, 2.838, 0.0], [-10.033, 2.838, 0.0], [-6.02, 1.419, 2.007], [-2.007, 1.419, 2.007], [-10.033, 1.419, 2.007], [-4.013, 0.0, 2.007], [0.0, 0.0, 2.007], [-8.027, 0.0, 2.007], [-4.013, 4.257, 4.013], [0.0, 4.257, 4.013], [-8.027, 4.257, 4.013], [-2.007, 2.838, 4.013], [-10.033, 2.838, 4.013], [-6.02, 2.838, 4.013], [-2.007, 1.419, 6.02], [-10.033, 1.419, 6.02], [-6.02, 1.419, 6.02], [0.0, 0.0, 6.02], [-8.027, 0.0, 6.02], [-4.013, 0.0, 6.02], [-4.19, 4.206, 8.001], [-7.924, 4.142, 7.857], [-0.03, 4.184, 8.049], [-9.973, 2.823, 8.029], [-6.04, 2.585, 8.2], [-2.076, 2.776, 8.236], [-7.743, -0.53, 10.053], [-2.524, 0.25, 9.616], [-5.289, 5.412, 10.348], [-9.521, 1.325, 10.021], [-11.672, 5.593, 10.124], [-0.429, 2.592, 11.281], [-6.62, 2.49, 11.204], [-3.731, 1.558, 11.898], [-6.409, 5.235, 12.748], [-9.622, 2.304, 12.35], [-0.726, 5.241, 12.383], [-9.597, 5.067, 12.352], [-3.68, 4.353, 12.694], [-1.718, 1.526, 13.703], [-7.652, 1.392, 13.781], [-4.574, 1.33, 14.879], [-7.372, 4.179, 15.162], [-10.525, 1.486, 15.077], [-1.235, 4.254, 15.123], [-4.277, 4.204, 15.843], [-10.344, 4.308, 15.925], [-1.35, 1.382, 16.166], [-7.442, 1.362, 16.235], [0.157, 2.891, 17.548], [-8.959, 5.665, 17.599], [-5.82, 2.843, 17.484], [-2.897, 5.624, 17.508], [0.163, 5.701, 18.314], [-8.925, 2.857, 18.318], [-5.816, 5.648, 18.262], [-2.884, 2.805, 18.306], [0.148, 2.839, 20.646], [-8.894, 5.698, 20.652], [-5.878, 2.825, 20.573], [-2.853, 5.656, 20.629], [0.14, 5.68, 21.449], [-8.923, 2.858, 21.406], [-5.872, 5.67, 21.348], [-2.836, 2.82, 21.394]]}}], "notes_on_the_results": {"notes": ["at hole barriers under 0.02 eV the Fermi level is inside r²SCAN's own valence band, whose holes may hold the barrier up", "in all of its cells the two crystals have mixed, so the interface isn't abrupt: the barrier there is that of the mixed layer found, and not of the contact's own crystal and face, and the interface energy includes the heat of that reaction, as far as this thin cell and short search let it go", "the search could add or remove atoms at the chemical potentials given, as if from a reservoir, and the interface energy includes what that gained; had the two crystals been their only source, with pure elements left over, the same cells would give 0.07 J/m², or less if those elements reacted in turn"]}, "run_times": ["structure search with the learned potential PET-MAD, 7 runs (83 to 158 atoms): 320 to 818 s each on 16 vCPUs (AMD EPYC, Intel Xeon).", "r²SCAN relaxation in our DFT code, 2 runs (83 to 118 atoms): 76 to 108 s each on 16 vCPUs (AMD EPYC, Intel Xeon).", "r²SCAN single point in our DFT code (83 atoms): 311 s on 16 vCPUs (Intel Xeon).", "r²SCAN single point in our DFT code (118 atoms): 339 s on 16 vCPUs (AMD EPYC)."]}